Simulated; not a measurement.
{"formula": "Sr2SnO4", "space_group": "Pbam", "property": "band gap", "method": {"name": "HSE06, without phonons or spin–orbit coupling, but for the values that name the coupling", "program": "dft"}, "notes": ["The change that spin–orbit coupling makes to the gap is from HSE06 made self-consistent with it.", "Coordinates of k are in the reciprocal axes of the conventional cell."], "structure": {"cell": {"a": 6.088, "b": 10.101, "c": 3.371}, "sites": [["Sr", "4g", 0.0705, 0.3199, 0], ["Sn", "2b", 0, 0, 0.5], ["O", "4g", 0.2133, 0.0499, 0], ["O", "4h", 0.1289, 0.8154, 0.5]], "relaxed_in": "r²SCAN", "starting_structure": "a calculated one from the Alexandria database"}, "values": {"band_gap_eV": 4.14, "gap_type": "indirect", "valence_top_at": "zone-boundary point k = (0, 0, 0.5)", "conduction_bottom_at": "Γ", "least_direct_gap_eV": 4.21, "least_direct_gap_at": "Γ", "band_gap_with_spin_orbit_eV": 4.12, "least_direct_gap_with_spin_orbit_eV": 4.2}, "measured": ["Measured on Sr2SnO4 (Cmce): optical gap 4.6 eV (roughly, at an unstated temperature, by optical absorption)."], "ground_state": {"method": "r²SCAN", "program": "dft", "energy_above_hull_meV_per_atom": 36, "band_gap_eV": 3.1, "band_gap_with_spin_orbit_eV": 3.1, "magnetic_order": "none"}, "notes_on_the_results": {"notes": ["The remaining notes are on the crystal's structure and ground state.", "The crystal lies 36 meV per atom above another structure of this formula, one from the Materials Project in space group P4_2/ncm."], "on_the_method": {"known_error": "In our tests on crystals other than halides to which it gave 4 to 6 eV, HSE06 missed 14 measured band gaps by 0.4 eV on average, nearly always too narrow, and 28 edges of absorption by as much, either way."}}, "run_times": {"this_property": ["HSE06 single point with band energies, 2 runs (14 atoms, 30 k-points): 14 s (bands at 7 k-points) and 14 s (bands at 1 k-point) on 16 vCPUs (AMD EPYC).", "HSE06+SOC single point with band energies (14 atoms, 30 k-points, bands at 1 k-point): 99 s on 16 vCPUs (AMD EPYC).", "Together these used 34 vCPU-minutes."]}}